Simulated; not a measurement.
{"material": "amorphous Ga₀.₈Al₀.₂O₁.₅ on 4H-SiC", "family": "amorphous insulators on GaN and silicon carbide", "design": {"channel": "4H-SiC", "host": "Ga", "guest": "Al", "share": 0.2, "nitrogen": 0}, "what": "one periodic stack of amorphous Ga₀.₈Al₀.₂O₁.₅ and 4H-SiC(0001), with two interfaces", "formula": "Al9Ga37C120H24O81Si120", "method": "Quenched from the melt with the learned potential PET-MAD, and partly relaxed in r²SCAN with the channel's inner planes held. The barriers use this stack's line-up, HSE06 edges for the channel, and dielectric-dependent PBE0 edges for the vibrating glass. The channel is two mirrored halves, whose backs are capped with hydrogen and face each other across a gap.", "check_against_measurements": {"summary": "Barriers for holes were compared with 18 photoemission values from three groups, mostly of simple oxides on GaN. A change of insulator within one group's values was 0.63 eV off, against 1.03 eV for predicting no change, but among the metal oxides alone it was hardly better than predicting no change. Barriers for electrons failed the same check (1.6 eV off, no better than no change), and oxynitrides, the interface's own dipole and the other properties are unchecked.", "properties": {"barrier for holes": {"bar": "missed, with an error in a change of 0.63 eV, where 0.5 was allowed and predicting no change gives 1.03", "least_change_taken_as_resolved": "0.65 eV"}}, "failed": {"barrier for electrons": "an error in a change of 1.63 eV, against a bar of 0.50 and 1.60 for predicting no change"}}, "known_limit": "Against 12 measured cases on GaN and SiC, ten of this method's conduction edges were within about 0.8 eV, as often high as low. MgO's was about 3 eV too low, and that of an oxide of Al and Ti 1.5 eV too high. So a change in the barrier for electrons between insulators was no better than predicting none.", "caveats": ["By our own rule, a cell is partly crystallised if its cations' strongest Bragg peak is over half a perfect crystal's. Glassy ones have 0.15 to 0.4 of it, and some lie between.", "The hybrid's gaps of these glasses can miss those of real films by about 2 eV either way. Silica's is 9.9 eV against a measured 8.9 (Afanas'ev and Stesmans, 2000), and MgO's barriers on GaN are 2.3 eV for holes and 0.1 for electrons, against a measured 1.2 and 2.8 (Supardan and colleagues, 2019)."], "quench_ps": 13.8, "partly_crystallised": false, "strongest_bragg_peak_of_the_cations": 0.364, "barriers_ev": {"electrons": -0.684, "holes": 2.56}, "r2scan_gap_at_one_k_point_ev": 2.144, "largest_force_left_ev_angstrom": 0.058, "structure_from_learned_potential": {"lattice_angstrom": [[9.228, 5.328, 0.0], [-9.228, 5.328, 0.0], [0.0, 0.0, 46.81]], "sites_fractional": [["Si", 0.0005, 0.5028, 0.5853], ["Si", 0.1672, 0.8349, 0.5859], ["Si", 0.0009, 0.0024, 0.5864], ["Si", 0.1692, 0.3348, 0.5862], ["Si", 0.3289, 0.6639, 0.5865], ["Si", 0.3333, 0.1675, 0.5852], ["Si", 0.5019, 0.5013, 0.5847], ["Si", 0.671, 0.8335, 0.5863], ["Si", 0.5006, 0.0027, 0.5857], ["Si", 0.6673, 0.3324, 0.5837], ["Si", 0.8318, 0.6656, 0.586], ["Si", 0.833, 0.1659, 0.5849], ["C", 0.1671, 0.6679, 0.5718], ["C", 0.3331, 0.0013, 0.572], ["C", 0.1665, 0.1674, 0.5722], ["C", 0.3343, 0.501, 0.5724], ["C", 0.4999, 0.8317, 0.5739], ["C", 0.5003, 0.3338, 0.5717], ["C", 0.6674, 0.667, 0.5718], ["C", 0.8345, 0.0, 0.572], ["C", 0.6679, 0.1671, 0.571], ["C", 0.8338, 0.501, 0.5717], ["C", 0.9987, 0.8341, 0.573], ["C", 0.0019, 0.335, 0.5729], ["Si", 0.1669, 0.667, 0.5318], ["Si", 0.3332, 0.0002, 0.5319], ["Si", 0.1663, 0.1665, 0.5319], ["Si", 0.3333, 0.5003, 0.5319], ["Si", 0.4998, 0.8328, 0.5325], ["Si", 0.4998, 0.3332, 0.5315], ["Si", 0.6669, 0.6669, 0.5317], ["Si", 0.8334, 0.9997, 0.5318], ["Si", 0.6668, 0.1666, 0.5313], ["Si", 0.8336, 0.5004, 0.5315], ["Si", 0.9996, 0.8335, 0.5323], ["Si", 0.0004, 0.3337, 0.5321], ["C", 0.1667, 0.5, 0.5183], ["C", 0.3333, 0.8333, 0.5183], ["C", 0.1667, 1.0, 0.5183], ["C", 0.3333, 0.3333, 0.5183], ["C", 0.5, 0.6667, 0.5183], ["C", 0.5, 0.1667, 0.5183], ["C", 0.6667, 0.5, 0.5183], ["C", 0.8333, 0.8333, 0.5183], ["C", 0.6667, 1.0, 0.5183], ["C", 0.8333, 0.3333, 0.5183], ["C", 0.0, 0.6667, 0.5183], ["C", 0.0, 0.1667, 0.5183], ["Si", 0.1667, 0.5, 0.4779], ["Si", 0.3333, 0.8333, 0.4779], ["Si", 0.1667, 1.0, 0.4779], ["Si", 0.3333, 0.3333, 0.4779], ["Si", 0.5, 0.6667, 0.4779], ["Si", 0.5, 0.1667, 0.4779], ["Si", 0.6667, 0.5, 0.4779], ["Si", 0.8333, 0.8333, 0.4779], ["Si", 0.6667, 1.0, 0.4779], ["Si", 0.8333, 0.3333, 0.4779], ["Si", 0.0, 0.6667, 0.4779], ["Si", 0.0, 0.1667, 0.4779], ["C", 0.1667, 0.6667, 0.4644], ["C", 0.3333, 0.0, 0.4644], ["C", 0.1667, 0.1667, 0.4644], ["C", 0.3333, 0.5, 0.4644], ["C", 0.5, 0.8333, 0.4644], ["C", 0.5, 0.3333, 0.4644], ["C", 0.6667, 0.6667, 0.4644], ["C", 0.8333, 0.0, 0.4644], ["C", 0.6667, 0.1667, 0.4644], ["C", 0.8333, 0.5, 0.4644], ["C", 0.0, 0.8333, 0.4644], ["C", 0.0, 0.3333, 0.4644], ["Si", 0.1667, 0.6667, 0.4241], ["Si", 0.3333, 0.0, 0.4241], ["Si", 0.1667, 0.1667, 0.4241], ["Si", 0.3333, 0.5, 0.4241], ["Si", 0.5, 0.8333, 0.4241], ["Si", 0.5, 0.3333, 0.4241], ["Si", 0.6667, 0.6667, 0.4241], ["Si", 0.8333, 0.0, 0.4241], ["Si", 0.6667, 0.1667, 0.4241], ["Si", 0.8333, 0.5, 0.4241], ["Si", 0.0, 0.8333, 0.4241], ["Si", 0.0, 0.3333, 0.4241], ["C", 1.0, 0.5, 0.4107], ["C", 0.1667, 0.8333, 0.4107], ["C", 0.0, 0.0, 0.4107], ["C", 0.1667, 0.3333, 0.4107], ["C", 0.3333, 0.6667, 0.4107], ["C", 0.3333, 0.1667, 0.4107], ["C", 0.5, 0.5, 0.4107], ["C", 0.6667, 0.8333, 0.4107], ["C", 0.5, 1.0, 0.4107], ["C", 0.6667, 0.3333, 0.4107], ["C", 0.8333, 0.6667, 0.4107], ["C", 0.8333, 0.1667, 0.4107], ["Si", 1.0, 0.5, 0.3703], ["Si", 0.1667, 0.8333, 0.3703], ["Si", 0.0, 0.0, 0.3703], ["Si", 0.1667, 0.3333, 0.3703], ["Si", 0.3333, 0.6667, 0.3703], ["Si", 0.3333, 0.1667, 0.3703], ["Si", 0.5, 0.5, 0.3703], ["Si", 0.6667, 0.8333, 0.3703], ["Si", 0.5, 1.0, 0.3703], ["Si", 0.6667, 0.3333, 0.3703], ["Si", 0.8333, 0.6667, 0.3703], ["Si", 0.8333, 0.1667, 0.3703], ["C", 0.1667, 0.6667, 0.3568], ["C", 0.3333, 0.0, 0.3568], ["C", 0.1667, 0.1667, 0.3568], ["C", 0.3333, 0.5, 0.3568], ["C", 0.5, 0.8333, 0.3568], ["C", 0.5, 0.3333, 0.3568], ["C", 0.6667, 0.6667, 0.3568], ["C", 0.8333, 0.0, 0.3568], ["C", 0.6667, 0.1667, 0.3568], ["C", 0.8333, 0.5, 0.3568], ["C", 0.0, 0.8333, 0.3568], ["C", 0.0, 0.3333, 0.3568], ["H", 0.1667, 0.6667, 0.3339], ["H", 0.3333, 0.0, 0.3339], ["H", 0.1667, 0.1667, 0.3339], ["H", 0.3333, 0.5, 0.3339], ["H", 0.5, 0.8333, 0.3339], ["H", 0.5, 0.3333, 0.3339], ["H", 0.6667, 0.6667, 0.3339], ["H", 0.8333, 0.0, 0.3339], ["H", 0.6667, 0.1667, 0.3339], ["H", 0.8333, 0.5, 0.3339], ["H", 0.0, 0.8333, 0.3339], ["H", 0.0, 0.3333, 0.3339], ["Si", 0.9987, 0.5069, 0.9994], ["Si", 0.1629, 0.8375, 0.0017], ["Si", 0.0007, 0.0078, 0.0011], ["Si", 0.1682, 0.3424, 0.9986], ["Si", 0.3317, 0.6752, 0.998], ["Si", 0.3287, 0.1724, 0.9992], ["Si", 0.4985, 0.5035, 0.9994], ["Si", 0.6732, 0.8374, 0.9973], ["Si", 0.4942, 0.9989, 0.0006], ["Si", 0.6634, 0.3336, 0.0024], ["Si", 0.8288, 0.6651, 0.0004], ["Si", 0.8297, 0.1678, 0.0001], ["C", 0.1662, 0.6712, 0.0138], ["C", 0.331, 0.0048, 0.0134], ["C", 0.1663, 0.1745, 0.0137], ["C", 0.334, 0.508, 0.0123], ["C", 0.5022, 0.8356, 0.0117], ["C", 0.4969, 0.3363, 0.0135], ["C", 0.6647, 0.6685, 0.0129], ["C", 0.8325, 0.0032, 0.0135], ["C", 0.6618, 0.1657, 0.0141], ["C", 0.8314, 0.5007, 0.0141], ["C", 0.9954, 0.8352, 0.0135], ["C", 0.9989, 0.3376, 0.012], ["Si", 0.1668, 0.6671, 0.0538], ["Si", 0.3332, 0.0012, 0.0538], ["Si", 0.1668, 0.1686, 0.0537], ["Si", 0.3336, 0.5018, 0.0531], ["Si", 0.5006, 0.8332, 0.053], ["Si", 0.499, 0.3338, 0.0538], ["Si", 0.6661, 0.6671, 0.0534], ["Si", 0.8329, 0.0002, 0.0536], ["Si", 0.6657, 0.166, 0.0542], ["Si", 0.8334, 0.5002, 0.0541], ["Si", 0.9989, 0.8333, 0.0539], ["Si", 0.0002, 0.3341, 0.0531], ["C", 0.1667, 0.5, 0.0671], ["C", 0.3333, 0.8333, 0.0671], ["C", 0.1667, 1.0, 0.0671], ["C", 0.3333, 0.3333, 0.0671], ["C", 0.5, 0.6667, 0.0671], ["C", 0.5, 0.1667, 0.0671], ["C", 0.6667, 0.5, 0.0671], ["C", 0.8333, 0.8333, 0.0671], ["C", 0.6667, 1.0, 0.0671], ["C", 0.8333, 0.3333, 0.0671], ["C", 0.0, 0.6667, 0.0671], ["C", 0.0, 0.1667, 0.0671], ["Si", 0.1667, 0.5, 0.1076], ["Si", 0.3333, 0.8333, 0.1076], ["Si", 0.1667, 1.0, 0.1076], ["Si", 0.3333, 0.3333, 0.1076], ["Si", 0.5, 0.6667, 0.1076], ["Si", 0.5, 0.1667, 0.1076], ["Si", 0.6667, 0.5, 0.1076], ["Si", 0.8333, 0.8333, 0.1076], ["Si", 0.6667, 1.0, 0.1076], ["Si", 0.8333, 0.3333, 0.1076], ["Si", 0.0, 0.6667, 0.1076], ["Si", 0.0, 0.1667, 0.1076], ["C", 0.1667, 0.6667, 0.1211], ["C", 0.3333, 0.0, 0.1211], ["C", 0.1667, 0.1667, 0.1211], ["C", 0.3333, 0.5, 0.1211], ["C", 0.5, 0.8333, 0.1211], ["C", 0.5, 0.3333, 0.1211], ["C", 0.6667, 0.6667, 0.1211], ["C", 0.8333, 0.0, 0.1211], ["C", 0.6667, 0.1667, 0.1211], ["C", 0.8333, 0.5, 0.1211], ["C", 0.0, 0.8333, 0.1211], ["C", 0.0, 0.3333, 0.1211], ["Si", 0.1667, 0.6667, 0.1614], ["Si", 0.3333, 0.0, 0.1614], ["Si", 0.1667, 0.1667, 0.1614], ["Si", 0.3333, 0.5, 0.1614], ["Si", 0.5, 0.8333, 0.1614], ["Si", 0.5, 0.3333, 0.1614], ["Si", 0.6667, 0.6667, 0.1614], ["Si", 0.8333, 0.0, 0.1614], ["Si", 0.6667, 0.1667, 0.1614], ["Si", 0.8333, 0.5, 0.1614], ["Si", 0.0, 0.8333, 0.1614], ["Si", 0.0, 0.3333, 0.1614], ["C", 1.0, 0.5, 0.1747], ["C", 0.1667, 0.8333, 0.1747], ["C", 0.0, 0.0, 0.1747], ["C", 0.1667, 0.3333, 0.1747], ["C", 0.3333, 0.6667, 0.1747], ["C", 0.3333, 0.1667, 0.1747], ["C", 0.5, 0.5, 0.1747], ["C", 0.6667, 0.8333, 0.1747], ["C", 0.5, 1.0, 0.1747], ["C", 0.6667, 0.3333, 0.1747], ["C", 0.8333, 0.6667, 0.1747], ["C", 0.8333, 0.1667, 0.1747], ["Si", 1.0, 0.5, 0.2152], ["Si", 0.1667, 0.8333, 0.2152], ["Si", 0.0, 0.0, 0.2152], ["Si", 0.1667, 0.3333, 0.2152], ["Si", 0.3333, 0.6667, 0.2152], ["Si", 0.3333, 0.1667, 0.2152], ["Si", 0.5, 0.5, 0.2152], ["Si", 0.6667, 0.8333, 0.2152], ["Si", 0.5, 1.0, 0.2152], ["Si", 0.6667, 0.3333, 0.2152], ["Si", 0.8333, 0.6667, 0.2152], ["Si", 0.8333, 0.1667, 0.2152], ["C", 0.1667, 0.6667, 0.2286], ["C", 0.3333, 0.0, 0.2286], ["C", 0.1667, 0.1667, 0.2286], ["C", 0.3333, 0.5, 0.2286], ["C", 0.5, 0.8333, 0.2286], ["C", 0.5, 0.3333, 0.2286], ["C", 0.6667, 0.6667, 0.2286], ["C", 0.8333, 0.0, 0.2286], ["C", 0.6667, 0.1667, 0.2286], ["C", 0.8333, 0.5, 0.2286], ["C", 0.0, 0.8333, 0.2286], ["C", 0.0, 0.3333, 0.2286], ["H", 0.1667, 0.6667, 0.2515], ["H", 0.3333, 0.0, 0.2515], ["H", 0.1667, 0.1667, 0.2515], ["H", 0.3333, 0.5, 0.2515], ["H", 0.5, 0.8333, 0.2515], ["H", 0.5, 0.3333, 0.2515], ["H", 0.6667, 0.6667, 0.2515], ["H", 0.8333, 0.0, 0.2515], ["H", 0.6667, 0.1667, 0.2515], ["H", 0.8333, 0.5, 0.2515], ["H", 0.0, 0.8333, 0.2515], ["H", 0.0, 0.3333, 0.2515], ["Ga", 0.3116, 0.2499, 0.7018], ["O", 0.8503, 0.9849, 0.7322], ["Ga", 0.3459, 0.976, 0.7961], ["O", 0.1809, 0.5754, 0.7933], ["O", 0.1609, 0.4769, 0.6733], ["O", 0.1693, 0.8334, 0.6202], ["Ga", 0.836, 0.9955, 0.6469], ["Ga", 0.2238, 0.6834, 0.76], ["O", 0.0971, 0.5973, 0.729], ["O", 0.4875, 0.9988, 0.9644], ["O", 0.803, 0.1586, 0.9658], ["O", 0.6767, 0.0068, 0.6627], ["O", 0.8171, 0.3249, 0.6643], ["O", 0.9857, 0.8476, 0.9273], ["O", 0.2202, 0.1283, 0.7378], ["Ga", 0.2572, 0.6625, 0.8305], ["O", 0.3165, 0.0028, 0.9216], ["O", 0.1701, 0.1929, 0.9205], ["Ga", 0.3444, 0.0058, 0.6759], ["O", 0.2696, 0.354, 0.804], ["O", 0.4834, 0.3499, 0.921], ["Ga", 0.5115, 0.8368, 0.6728], ["O", 0.3461, 0.9746, 0.7157], ["O", 0.3005, 0.6403, 0.6219], ["O", 0.5323, 0.8844, 0.7629], ["O", 0.4845, 0.1836, 0.8668], ["O", 0.2187, 0.079, 0.6768], ["Ga", 0.8431, 0.5057, 0.6433], ["Ga", 0.6484, 0.3174, 0.8483], ["Ga", 0.4605, 0.1781, 0.9061], ["O", 0.5376, 0.6732, 0.7976], ["Al", 0.978, 0.6771, 0.9397], ["O", 0.5394, 0.8716, 0.7112], ["O", 0.6661, 0.3302, 0.6192], ["Ga", 0.3519, 0.2149, 0.8423], ["Ga", 0.8311, 0.8367, 0.7114], ["O", 0.816, 0.524, 0.9207], ["O", 0.1832, 0.3384, 0.6213], ["Ga", 0.6688, 0.6668, 0.6472], ["O", 0.0726, 0.3203, 0.8738], ["O", 0.3332, 0.1826, 0.6204], ["O", 0.2125, 0.8489, 0.7678], ["Al", 0.02, 0.2143, 0.9076], ["Ga", 0.1862, 0.4857, 0.7146], ["O", 0.0993, 0.5861, 0.8519], ["O", 0.5082, 0.018, 0.6196], ["O", 0.0811, 0.2631, 0.7657], ["O", 0.3868, 0.8464, 0.8164], ["O", 0.6964, 0.8301, 0.6211], ["O", 0.8162, 0.6491, 0.6212], ["O", 0.0054, 0.5302, 0.9648], ["O", 0.9827, 0.3552, 0.9213], ["O", 0.0094, 0.0213, 0.9665], ["Al", 0.989, 0.4014, 0.8541], ["O", 0.5065, 0.5019, 0.6203], ["O", 0.332, 0.8316, 0.666], ["O", 0.6596, 0.1927, 0.7187], ["O", 0.6965, 0.8391, 0.9629], ["Ga", 0.2666, 0.2925, 0.7602], ["O", 0.6501, 0.6809, 0.7305], ["O", 0.6568, 0.319, 0.9669], ["Al", 0.5277, 0.7521, 0.7382], ["O", 0.9994, 0.517, 0.6203], ["Ga", 0.6032, 0.4888, 0.739], ["Ga", 0.9306, 0.1703, 0.74], ["Ga", 0.8265, 0.3661, 0.9084], ["O", 0.3229, 0.3139, 0.8683], ["O", 0.4829, 0.1105, 0.7707], ["Ga", 0.1135, 0.3773, 0.7972], ["O", 0.7221, 0.0007, 0.8152], ["Ga", 0.1708, 0.6942, 0.6428], ["O", 0.3202, 0.6956, 0.9629], ["O", 0.4931, 0.6571, 0.6638], ["O", 0.8167, 0.3647, 0.8682], ["O", 0.3502, 0.5662, 0.8472], ["O", 0.9963, 0.1622, 0.6651], ["O", 0.3131, 0.1804, 0.9645], ["O", 0.5312, 0.3867, 0.8249], ["O", 0.163, 0.8477, 0.9666], ["O", 0.3397, 0.3423, 0.6635], ["O", 0.1485, 0.6901, 0.9237], ["Ga", 0.7902, 0.3469, 0.7417], ["O", 0.4623, 0.3908, 0.7676], ["Ga", 0.6652, 0.1516, 0.6412], ["Ga", 0.5583, 0.3019, 0.787], ["O", 0.8045, 0.4825, 0.7134], ["Ga", 0.1552, 0.5209, 0.9378], ["Al", 0.2679, 0.4349, 0.8766], ["O", 0.2836, 0.0804, 0.8152], ["Ga", 0.1818, 0.9435, 0.7361], ["O", 0.0057, 0.0189, 0.6218], ["Al", 0.3223, 0.3526, 0.9386], ["Ga", 0.1637, 0.1686, 0.6451], ["Ga", 0.5211, 0.0191, 0.7358], ["Al", 0.2952, 0.8426, 0.9432], ["O", 0.9763, 0.3185, 0.7135], ["O", 0.8261, 0.229, 0.7648], ["O", 0.5109, 0.3463, 0.711], ["O", 0.2689, 0.3727, 0.7219], ["Ga", 0.4413, 0.5086, 0.8177], ["O", 0.6676, 0.256, 0.8134], ["O", 0.6678, 0.4823, 0.6624], ["Ga", 0.654, 0.3251, 0.6911], ["O", 0.8012, 0.8252, 0.672], ["O", 0.646, 0.1994, 0.9167], ["Ga", 0.4953, 0.3326, 0.6418], ["Ga", 0.6491, 0.4689, 0.9444], ["Al", 0.9759, 0.3117, 0.675], ["Ga", 0.8574, 0.9208, 0.9389], ["O", 0.8234, 0.1549, 0.6196], ["O", 0.1897, 0.3718, 0.9638], ["Ga", 0.984, 0.6412, 0.7058], ["O", 0.4985, 0.4908, 0.9639], ["O", 0.9966, 0.811, 0.7198], ["Ga", 0.3185, 0.4999, 0.6478], ["O", 0.869, 0.046, 0.9122], ["O", 0.2873, 0.4789, 0.9144], ["O", 0.0068, 0.6385, 0.6673], ["O", 0.9562, 0.3134, 0.8204], ["O", 0.7143, 0.4364, 0.7643], ["Al", 0.6509, 0.155, 0.9522], ["Ga", 0.5611, 0.8523, 0.8013], ["Ga", 0.1586, 0.0271, 0.9388], ["O", 0.8206, 0.6441, 0.9655], ["O", 0.5182, 0.1808, 0.6647], ["O", 0.3385, 0.6254, 0.7402], ["Ga", 0.781, 0.1781, 0.8031]]}, "structure_after_r2scan": {"lattice_angstrom": [[9.228, 5.328, 0.0], [-9.228, 5.328, 0.0], [0.0, 0.0, 46.81]], "sites_fractional": [["Si", 0.0007, 0.4997, 0.585], ["Si", 0.1678, 0.8321, 0.5859], ["Si", 0.0014, 0.9994, 0.5861], ["Si", 0.1695, 0.3316, 0.5862], ["Si", 0.3292, 0.6606, 0.5863], ["Si", 0.3335, 0.1644, 0.585], ["Si", 0.5021, 0.4982, 0.5847], ["Si", 0.6714, 0.8306, 0.5862], ["Si", 0.5007, 0.9994, 0.5856], ["Si", 0.6678, 0.3293, 0.5836], ["Si", 0.8321, 0.6626, 0.586], ["Si", 0.8334, 0.1629, 0.5849], ["C", 0.1674, 0.6654, 0.5719], ["C", 0.3334, 0.9985, 0.5721], ["C", 0.167, 0.1648, 0.5722], ["C", 0.3347, 0.4982, 0.5725], ["C", 0.5002, 0.8291, 0.574], ["C", 0.5008, 0.3312, 0.5718], ["C", 0.6675, 0.6643, 0.5719], ["C", 0.8348, 0.9975, 0.572], ["C", 0.6681, 0.1643, 0.5711], ["C", 0.8338, 0.4981, 0.5717], ["C", 0.9993, 0.8313, 0.5732], ["C", 0.0021, 0.3322, 0.573], ["Si", 0.167, 0.6666, 0.5317], ["Si", 0.3331, 0.9997, 0.5318], ["Si", 0.1663, 0.1661, 0.5318], ["Si", 0.3334, 0.4998, 0.5318], ["Si", 0.4998, 0.8322, 0.5325], ["Si", 0.4999, 0.3328, 0.5314], ["Si", 0.6669, 0.6664, 0.5317], ["Si", 0.8335, 0.9993, 0.5318], ["Si", 0.6669, 0.1661, 0.5313], ["Si", 0.8336, 0.4999, 0.5315], ["Si", 0.9996, 0.833, 0.5322], ["Si", 0.0005, 0.3332, 0.532], ["C", 0.1667, 0.5, 0.5183], ["C", 0.3333, 0.8333, 0.5183], ["C", 0.1667, 1.0, 0.5183], ["C", 0.3333, 0.3333, 0.5183], ["C", 0.5, 0.6667, 0.5183], ["C", 0.5, 0.1667, 0.5183], ["C", 0.6667, 0.5, 0.5183], ["C", 0.8333, 0.8333, 0.5183], ["C", 0.6667, 1.0, 0.5183], ["C", 0.8333, 0.3333, 0.5183], ["C", 0.0, 0.6667, 0.5183], ["C", 0.0, 0.1667, 0.5183], ["Si", 0.1667, 0.5, 0.4779], ["Si", 0.3333, 0.8333, 0.4779], ["Si", 0.1667, 1.0, 0.4779], ["Si", 0.3333, 0.3333, 0.4779], ["Si", 0.5, 0.6667, 0.4779], ["Si", 0.5, 0.1667, 0.4779], ["Si", 0.6667, 0.5, 0.4779], ["Si", 0.8333, 0.8333, 0.4779], ["Si", 0.6667, 1.0, 0.4779], ["Si", 0.8333, 0.3333, 0.4779], ["Si", 0.0, 0.6667, 0.4779], ["Si", 0.0, 0.1667, 0.4779], ["C", 0.1667, 0.6667, 0.4644], ["C", 0.3333, 0.0, 0.4644], ["C", 0.1667, 0.1667, 0.4644], ["C", 0.3333, 0.5, 0.4644], ["C", 0.5, 0.8333, 0.4644], ["C", 0.5, 0.3333, 0.4644], ["C", 0.6667, 0.6667, 0.4644], ["C", 0.8333, 0.0, 0.4644], ["C", 0.6667, 0.1667, 0.4644], ["C", 0.8333, 0.5, 0.4644], ["C", 0.0, 0.8333, 0.4644], ["C", 0.0, 0.3333, 0.4644], ["Si", 0.1667, 0.6667, 0.4241], ["Si", 0.3333, 0.0, 0.4241], ["Si", 0.1667, 0.1667, 0.4241], ["Si", 0.3333, 0.5, 0.4241], ["Si", 0.5, 0.8333, 0.4241], ["Si", 0.5, 0.3333, 0.4241], ["Si", 0.6667, 0.6667, 0.4241], ["Si", 0.8333, 0.0, 0.4241], ["Si", 0.6667, 0.1667, 0.4241], ["Si", 0.8333, 0.5, 0.4241], ["Si", 0.0, 0.8333, 0.4241], ["Si", 0.0, 0.3333, 0.4241], ["C", 1.0, 0.5, 0.4107], ["C", 0.1667, 0.8333, 0.4107], ["C", 0.0, 0.0, 0.4107], ["C", 0.1667, 0.3333, 0.4107], ["C", 0.3333, 0.6667, 0.4107], ["C", 0.3333, 0.1667, 0.4107], ["C", 0.5, 0.5, 0.4107], ["C", 0.6667, 0.8333, 0.4107], ["C", 0.5, 1.0, 0.4107], ["C", 0.6667, 0.3333, 0.4107], ["C", 0.8333, 0.6667, 0.4107], ["C", 0.8333, 0.1667, 0.4107], ["Si", 1.0, 0.5, 0.3703], ["Si", 0.1667, 0.8333, 0.3703], ["Si", 0.0, 0.0, 0.3703], ["Si", 0.1667, 0.3333, 0.3703], ["Si", 0.3333, 0.6667, 0.3703], ["Si", 0.3333, 0.1667, 0.3703], ["Si", 0.5, 0.5, 0.3703], ["Si", 0.6667, 0.8333, 0.3703], ["Si", 0.5, 1.0, 0.3703], ["Si", 0.6667, 0.3333, 0.3703], ["Si", 0.8333, 0.6667, 0.3703], ["Si", 0.8333, 0.1667, 0.3703], ["C", 0.1667, 0.6667, 0.3568], ["C", 0.3333, 0.0, 0.3568], ["C", 0.1667, 0.1667, 0.3568], ["C", 0.3333, 0.5, 0.3568], ["C", 0.5, 0.8333, 0.3568], ["C", 0.5, 0.3333, 0.3568], ["C", 0.6667, 0.6667, 0.3568], ["C", 0.8333, 0.0, 0.3568], ["C", 0.6667, 0.1667, 0.3568], ["C", 0.8333, 0.5, 0.3568], ["C", 0.0, 0.8333, 0.3568], ["C", 0.0, 0.3333, 0.3568], ["H", 0.1667, 0.6667, 0.3339], ["H", 0.3333, 0.0, 0.3339], ["H", 0.1667, 0.1667, 0.3339], ["H", 0.3333, 0.5, 0.3339], ["H", 0.5, 0.8333, 0.3339], ["H", 0.5, 0.3333, 0.3339], ["H", 0.6667, 0.6667, 0.3339], ["H", 0.8333, 0.0, 0.3339], ["H", 0.6667, 0.1667, 0.3339], ["H", 0.8333, 0.5, 0.3339], ["H", 0.0, 0.8333, 0.3339], ["H", 0.0, 0.3333, 0.3339], ["Si", 0.9992, 0.5048, 0.9994], ["Si", 0.1634, 0.8355, 0.0017], ["Si", 0.001, 0.0056, 0.001], ["Si", 0.1685, 0.3404, 0.9987], ["Si", 0.3324, 0.6728, 0.9984], ["Si", 0.3292, 0.1703, 0.9994], ["Si", 0.499, 0.5011, 0.9993], ["Si", 0.6736, 0.8355, 0.9975], ["Si", 0.4946, 0.9969, 0.0008], ["Si", 0.664, 0.3319, 0.0024], ["Si", 0.829, 0.6629, 0.0003], ["Si", 0.8308, 0.1662, 0.0001], ["C", 0.1665, 0.6695, 0.0137], ["C", 0.3313, 0.0029, 0.0133], ["C", 0.1666, 0.1725, 0.0137], ["C", 0.3346, 0.5059, 0.0123], ["C", 0.5027, 0.834, 0.0118], ["C", 0.4977, 0.3344, 0.0135], ["C", 0.6651, 0.6667, 0.0127], ["C", 0.8332, 0.0017, 0.0135], ["C", 0.6625, 0.1643, 0.0141], ["C", 0.8318, 0.4991, 0.014], ["C", 0.9959, 0.8334, 0.0133], ["C", 0.9994, 0.336, 0.0119], ["Si", 0.1668, 0.6668, 0.0537], ["Si", 0.3332, 0.0009, 0.0538], ["Si", 0.1667, 0.1682, 0.0537], ["Si", 0.3338, 0.5015, 0.0531], ["Si", 0.5007, 0.8329, 0.053], ["Si", 0.499, 0.3334, 0.0538], ["Si", 0.6661, 0.6667, 0.0533], ["Si", 0.833, 1.0, 0.0536], ["Si", 0.6656, 0.1657, 0.0541], ["Si", 0.8334, 0.4999, 0.0541], ["Si", 0.9987, 0.8328, 0.0538], ["Si", 0.0002, 0.3337, 0.0531], ["C", 0.1667, 0.5, 0.0671], ["C", 0.3333, 0.8333, 0.0671], ["C", 0.1667, 1.0, 0.0671], ["C", 0.3333, 0.3333, 0.0671], ["C", 0.5, 0.6667, 0.0671], ["C", 0.5, 0.1667, 0.0671], ["C", 0.6667, 0.5, 0.0671], ["C", 0.8333, 0.8333, 0.0671], ["C", 0.6667, 1.0, 0.0671], ["C", 0.8333, 0.3333, 0.0671], ["C", 0.0, 0.6667, 0.0671], ["C", 0.0, 0.1667, 0.0671], ["Si", 0.1667, 0.5, 0.1076], ["Si", 0.3333, 0.8333, 0.1076], ["Si", 0.1667, 1.0, 0.1076], ["Si", 0.3333, 0.3333, 0.1076], ["Si", 0.5, 0.6667, 0.1076], ["Si", 0.5, 0.1667, 0.1076], ["Si", 0.6667, 0.5, 0.1076], ["Si", 0.8333, 0.8333, 0.1076], ["Si", 0.6667, 1.0, 0.1076], ["Si", 0.8333, 0.3333, 0.1076], ["Si", 0.0, 0.6667, 0.1076], ["Si", 0.0, 0.1667, 0.1076], ["C", 0.1667, 0.6667, 0.1211], ["C", 0.3333, 0.0, 0.1211], ["C", 0.1667, 0.1667, 0.1211], ["C", 0.3333, 0.5, 0.1211], ["C", 0.5, 0.8333, 0.1211], ["C", 0.5, 0.3333, 0.1211], ["C", 0.6667, 0.6667, 0.1211], ["C", 0.8333, 0.0, 0.1211], ["C", 0.6667, 0.1667, 0.1211], ["C", 0.8333, 0.5, 0.1211], ["C", 0.0, 0.8333, 0.1211], ["C", 0.0, 0.3333, 0.1211], ["Si", 0.1667, 0.6667, 0.1614], ["Si", 0.3333, 0.0, 0.1614], ["Si", 0.1667, 0.1667, 0.1614], ["Si", 0.3333, 0.5, 0.1614], ["Si", 0.5, 0.8333, 0.1614], ["Si", 0.5, 0.3333, 0.1614], ["Si", 0.6667, 0.6667, 0.1614], ["Si", 0.8333, 0.0, 0.1614], ["Si", 0.6667, 0.1667, 0.1614], ["Si", 0.8333, 0.5, 0.1614], ["Si", 0.0, 0.8333, 0.1614], ["Si", 0.0, 0.3333, 0.1614], ["C", 1.0, 0.5, 0.1747], ["C", 0.1667, 0.8333, 0.1747], ["C", 0.0, 0.0, 0.1747], ["C", 0.1667, 0.3333, 0.1747], ["C", 0.3333, 0.6667, 0.1747], ["C", 0.3333, 0.1667, 0.1747], ["C", 0.5, 0.5, 0.1747], ["C", 0.6667, 0.8333, 0.1747], ["C", 0.5, 1.0, 0.1747], ["C", 0.6667, 0.3333, 0.1747], ["C", 0.8333, 0.6667, 0.1747], ["C", 0.8333, 0.1667, 0.1747], ["Si", 1.0, 0.5, 0.2152], ["Si", 0.1667, 0.8333, 0.2152], ["Si", 0.0, 0.0, 0.2152], ["Si", 0.1667, 0.3333, 0.2152], ["Si", 0.3333, 0.6667, 0.2152], ["Si", 0.3333, 0.1667, 0.2152], ["Si", 0.5, 0.5, 0.2152], ["Si", 0.6667, 0.8333, 0.2152], ["Si", 0.5, 1.0, 0.2152], ["Si", 0.6667, 0.3333, 0.2152], ["Si", 0.8333, 0.6667, 0.2152], ["Si", 0.8333, 0.1667, 0.2152], ["C", 0.1667, 0.6667, 0.2286], ["C", 0.3333, 0.0, 0.2286], ["C", 0.1667, 0.1667, 0.2286], ["C", 0.3333, 0.5, 0.2286], ["C", 0.5, 0.8333, 0.2286], ["C", 0.5, 0.3333, 0.2286], ["C", 0.6667, 0.6667, 0.2286], ["C", 0.8333, 0.0, 0.2286], ["C", 0.6667, 0.1667, 0.2286], ["C", 0.8333, 0.5, 0.2286], ["C", 0.0, 0.8333, 0.2286], ["C", 0.0, 0.3333, 0.2286], ["H", 0.1667, 0.6667, 0.2515], ["H", 0.3333, 0.0, 0.2515], ["H", 0.1667, 0.1667, 0.2515], ["H", 0.3333, 0.5, 0.2515], ["H", 0.5, 0.8333, 0.2515], ["H", 0.5, 0.3333, 0.2515], ["H", 0.6667, 0.6667, 0.2515], ["H", 0.8333, 0.0, 0.2515], ["H", 0.6667, 0.1667, 0.2515], ["H", 0.8333, 0.5, 0.2515], ["H", 0.0, 0.8333, 0.2515], ["H", 0.0, 0.3333, 0.2515], ["Ga", 0.3158, 0.2376, 0.7017], ["O", 0.8583, 0.9686, 0.732], ["Ga", 0.3545, 0.9573, 0.7957], ["O", 0.1893, 0.5566, 0.7928], ["O", 0.1619, 0.4621, 0.6739], ["O", 0.1701, 0.8292, 0.6203], ["Ga", 0.8376, 0.9876, 0.6465], ["Ga", 0.2293, 0.6656, 0.7599], ["O", 0.1003, 0.5806, 0.7291], ["O", 0.4887, 0.9958, 0.9645], ["O", 0.8048, 0.1562, 0.9659], ["O", 0.6779, 0.9988, 0.6626], ["O", 0.8191, 0.3164, 0.6647], ["O", 0.986, 0.8407, 0.9274], ["O", 0.2287, 0.1122, 0.7382], ["Ga", 0.2653, 0.6442, 0.8301], ["O", 0.3181, 0.9966, 0.9216], ["O", 0.172, 0.1861, 0.9206], ["Ga", 0.3475, 0.9961, 0.6754], ["O", 0.2765, 0.3368, 0.8036], ["O", 0.4866, 0.3439, 0.9209], ["Ga", 0.5134, 0.8273, 0.6722], ["O", 0.3524, 0.9615, 0.7152], ["O", 0.2997, 0.6328, 0.6219], ["O", 0.5409, 0.8665, 0.7626], ["O", 0.4904, 0.1696, 0.8672], ["O", 0.2214, 0.0686, 0.6768], ["Ga", 0.8439, 0.4987, 0.643], ["Ga", 0.6535, 0.2999, 0.8481], ["Ga", 0.4635, 0.1713, 0.9065], ["O", 0.5444, 0.6535, 0.7982], ["Al", 0.9798, 0.6703, 0.9398], ["O", 0.5454, 0.8588, 0.7107], ["O", 0.6673, 0.3251, 0.6193], ["Ga", 0.358, 0.1961, 0.8424], ["Ga", 0.8369, 0.8214, 0.7107], ["O", 0.8188, 0.5177, 0.9205], ["O", 0.1848, 0.3323, 0.6215], ["Ga", 0.6704, 0.6594, 0.6466], ["O", 0.0762, 0.3064, 0.874], ["O", 0.3346, 0.1776, 0.6204], ["O", 0.2202, 0.8319, 0.7674], ["Al", 0.0212, 0.2053, 0.9082], ["Ga", 0.1914, 0.4716, 0.7145], ["O", 0.1056, 0.5703, 0.8509], ["O", 0.5083, 0.0128, 0.6197], ["O", 0.0845, 0.2411, 0.7664], ["O", 0.3945, 0.8274, 0.8159], ["O", 0.6979, 0.825, 0.6211], ["O", 0.816, 0.6427, 0.6213], ["O", 0.0062, 0.5269, 0.9647], ["O", 0.9873, 0.35, 0.921], ["O", 0.01, 0.017, 0.9663], ["Al", 0.9933, 0.3867, 0.8541], ["O", 0.5067, 0.4959, 0.6205], ["O", 0.3337, 0.8212, 0.6656], ["O", 0.6626, 0.1799, 0.7182], ["O", 0.6965, 0.8356, 0.963], ["Ga", 0.2726, 0.2743, 0.7607], ["O", 0.6571, 0.6656, 0.7303], ["O", 0.6578, 0.3157, 0.9668], ["Al", 0.5349, 0.7375, 0.7372], ["O", 0.9995, 0.5127, 0.6202], ["Ga", 0.6144, 0.4737, 0.7392], ["Ga", 0.9361, 0.1529, 0.7403], ["Ga", 0.8299, 0.3599, 0.9087], ["O", 0.3228, 0.2934, 0.8678], ["O", 0.4904, 0.091, 0.7702], ["Ga", 0.1187, 0.3581, 0.7974], ["O", 0.7297, 0.9826, 0.8148], ["Ga", 0.1714, 0.6879, 0.642], ["O", 0.3217, 0.691, 0.963], ["O", 0.4939, 0.6477, 0.6636], ["O", 0.8222, 0.3538, 0.8681], ["O", 0.3547, 0.5459, 0.8472], ["O", 0.9974, 0.1519, 0.6655], ["O", 0.3139, 0.1776, 0.9645], ["O", 0.5386, 0.3697, 0.8251], ["O", 0.1642, 0.8436, 0.9664], ["O", 0.3415, 0.3331, 0.6637], ["O", 0.1516, 0.6842, 0.9237], ["Ga", 0.8012, 0.3304, 0.7406], ["O", 0.47, 0.3725, 0.7674], ["Ga", 0.6664, 0.1438, 0.6409], ["Ga", 0.5647, 0.2823, 0.7866], ["O", 0.8073, 0.471, 0.7136], ["Ga", 0.1597, 0.5156, 0.9382], ["Al", 0.2717, 0.4169, 0.877], ["O", 0.2972, 0.0667, 0.8144], ["Ga", 0.1892, 0.9279, 0.736], ["O", 0.0067, 0.014, 0.6217], ["Al", 0.3248, 0.3448, 0.9394], ["Ga", 0.1661, 0.161, 0.6449], ["Ga", 0.5281, 0.0044, 0.7353], ["Al", 0.297, 0.8371, 0.9434], ["O", 0.9737, 0.3037, 0.7144], ["O", 0.8272, 0.2068, 0.7645], ["O", 0.5144, 0.3345, 0.711], ["O", 0.2648, 0.352, 0.7225], ["Ga", 0.4478, 0.4891, 0.8182], ["O", 0.6708, 0.2343, 0.8136], ["O", 0.6699, 0.4741, 0.6626], ["Ga", 0.657, 0.314, 0.6909], ["O", 0.8024, 0.8153, 0.6717], ["O", 0.6493, 0.1936, 0.9168], ["Ga", 0.4979, 0.326, 0.6415], ["Ga", 0.6515, 0.466, 0.9444], ["Al", 0.9761, 0.3003, 0.6754], ["Ga", 0.8577, 0.9139, 0.9393], ["O", 0.8239, 0.1498, 0.6196], ["O", 0.1907, 0.3682, 0.9637], ["Ga", 0.9887, 0.6266, 0.7058], ["O", 0.4984, 0.4855, 0.9638], ["O", 0.0033, 0.7972, 0.7197], ["Ga", 0.32, 0.4909, 0.6473], ["O", 0.8694, 0.0376, 0.9121], ["O", 0.2919, 0.47, 0.9142], ["O", 0.0096, 0.629, 0.6673], ["O", 0.961, 0.2971, 0.8204], ["O", 0.7218, 0.4152, 0.7641], ["Al", 0.6524, 0.1518, 0.9527], ["Ga", 0.57, 0.8333, 0.8009], ["Ga", 0.1591, 0.02, 0.9391], ["O", 0.8207, 0.6395, 0.9652], ["O", 0.5199, 0.172, 0.6646], ["O", 0.3453, 0.6117, 0.7392], ["Ga", 0.7872, 0.1602, 0.803]]}, "definitions": "The barrier for holes is the channel's valence edge less the insulator's, and that for electrons is the insulator's conduction edge less the channel's. By our own rule, the glass's valence edge passes over one filled level for every 20 anions, which in oxides usually puts it 0.2 to 0.7 eV under the highest, and with nitrogen can put it further. Its conduction edge passes over up to as many empty levels that are spread over fewer than ten atoms.", "run_times": ["r²SCAN and HSE06 on the channel's crystal (8 atoms): 8 s on 16 vCPUs (Intel Xeon).", "melt, quench and vibrations of the glass with PET-MAD, 6 runs (125 atoms): 2,249 to 2,821 s each on 4 vCPUs (AMD EPYC).", "r²SCAN relaxation of the glass in the DFT code, 6 runs (125 atoms): 115 to 425 s each on 16 vCPUs (AMD EPYC, Intel Xeon).", "levels of the glass in the DFT code, once with HSE06 and twice with dielectric-dependent PBE0, 6 runs (125 atoms): 427 to 849 s each on 16 vCPUs (AMD EPYC, Intel Xeon).", "melt and quench of the insulator on the channel with PET-MAD, 10 runs (295 atoms): 1,095 to 3,168 s each on 16 vCPUs (AMD EPYC, Intel Xeon).", "r²SCAN relaxation of the stack in the DFT code, 10 runs (391 atoms): 249 to 512 s each on 16 vCPUs (Intel Xeon)."]}